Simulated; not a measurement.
{"formula": "Cu2Zn6Al", "space_group": "C2/m", "property": "optical response and colour of a metal", "method": {"name": "r²SCAN", "program": "dft", "known_error": "In our tests on 21 metals, its reflectance near 633 nm missed the measured one by 4 percentage points in the median, but by 19 to 28 in copper, TiN and AuAl₂, and in an earlier test by 38 in VN."}, "notes": ["The spectrum is that of independent particles, without local fields or spin–orbit coupling. The free electrons' damping isn't calculated, but taken as 0.1 eV. The transitions between bands are smeared by 0.1 eV, and their lifetimes, which would smooth peaks and dips, are left out.", "A reflectance is a flat surface's at normal incidence, and the colour is that of its mirror reflection in daylight. They and ε are means over polarisations. The film is free-standing and has that mean ε, and the sunlight is AM1.5G. The sphere is far smaller than the wavelength, and a value for a range is a mean over photon energy.", "r²SCAN puts the filled d bands of Cu too high, so any transitions from them begin too low, in a true metal by some tenths of an eV.", "The lowest plasmon is taken as the first energy at which ε₁ rises through zero with an ε₂ under 2, or under 5 if that zero is sharp. The strongest peak of energy loss can lie far higher. Over 8 eV ε₁ often grazes zero, so the plasmon can be many eV wide, and another zero could have counted. Its energy hasn't been tested against measurement."], "structure": {"cell": {"a": 11.685, "b": 2.682, "c": 8.106, "beta": 106.32}, "sites": [["Cu", "4i", 0.3373, 0, 0.7843], ["Zn", "4i", 0.0063, 0, 0.3356], ["Zn", "4i", 0.3274, 0, 0.4393], ["Zn", "4i", 0.3287, 0, 0.1166], ["Al", "2a", 0, 0, 0]], "relaxed_in": "r²SCAN", "starting_structure": "a calculated one from the Alexandria database"}, "values": {"unscreened_plasma_energy_of_free_electrons_eV": 8.35, "least_unscreened_plasma_energy_over_polarisations_eV": 7.62, "polarisation_of_plasmon_and_onset": "in the direction in which the crystal conducts best", "lowest_plasmon_eV": 13.03, "interband_onset_eV": null, "reflectance_percent": {"450 nm": 79, "550 nm": 83, "633 nm": 83, "650 nm": 83}, "permittivity_at_633_nm": {"ε1": -30, "ε2": 20}, "interband_ε2": {"0.5 eV": 135, "0.75 eV": 60, "1 eV": 44, "1.25 eV": 36, "1.5 eV": 31, "2 eV": 18, "3 eV": 7.5, "5 eV": 4.3}, "plasmonic_quality_−ε1/ε2_at_633_nm": 1.5, "colour_CIELAB": {"L*": 93, "a*": -1, "b*": 3, "C*": 3}, "sunlight_absorbed_by_an_opaque_piece_percent": 17, "daylight_through_a_10_nm_film_percent": 17, "width_of_hyperbolic_range_eV": 0.0, "absorption_of_a_small_sphere_in_water_um2_per_um3": {"400 to 700 nm": 9.3, "700 to 1350 nm": 1.7}, "mean_interband_ε2_from_800_to_2500_nm": 54}, "ground_state": {"method": "r²SCAN", "program": "dft", "energy_above_hull_meV_per_atom": 72, "magnetic_order": "none"}, "notes_on_the_results": {"notes": ["The free electrons' plasma energy is 8.35 eV (9.3 at 23° from a, 8.0 along b and 7.6 at 39° from c). The plasmon is given for light polarised in the direction in which the crystal conducts best. With the transitions between bands, the lowest plasmon lies at 13.03 eV, where that polarisation's ε₁ rises through zero and ε₂, with the free electrons' part, is 0.89.", "Up to 8 eV, the mean ε₂ of the transitions between bands has a local peak of 10 at 3.6 eV. For light polarised in the direction in which the crystal conducts best, the ε₂ of the transitions between bands is already over 1 at 0.3 eV, the lowest energy that is looked at, so no onset is given. A clear window, in which it stays under 1 just above the plasmon, is looked for only where the plasmon lies under 5 eV.", "At 633 nm, by axis, ε is −35 + 12i at 22° from a, −32 + 19i along b and −22 + 28i at 39° from c. Depending on the polarisation, the reflectance runs from 75 to 90%, a contrast of 15 points.", "The absorption of a small sphere of it in water has no strong, clear peak between 0.5 and 5 eV, but rises to 80 μm² per μm³ by 5 eV. The sphere's plasmon needs ε₁ near −3.5 and a small ε₂."]}, "run_times": {"this_property": ["r²SCAN single point with independent-particle optics (9 atoms, 540 k-points, 270-point k-mesh for the optics, 98 bands, k·p interpolation between the k-points): 2.6 min on 4 vCPUs (Intel Xeon)."]}}